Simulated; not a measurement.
{"formula": "Sr6Al2Sn", "space_group": "Immm", "property": "plasma frequency and Fermi velocity", "method": {"name": "r²SCAN", "program": "The DFT code and BoltzTraP2 26.3.1", "known_error": "In our tests on 28 metals, its plasma frequencies missed the measured ones by 13% in the median and were mostly too high, most of all in the magnets Fe and FeSn, at 1.7 and 2.6 times the measured."}, "notes": ["BoltzTraP2 interpolated the bands from 1000 irreducible k-points. The sums over the Fermi surface are at 300 K, without spin–orbit coupling. The plasma frequency is Drude's, unscreened. All electrons are taken to have one mean free path λ, which isn't calculated. Correlations that make electrons heavier are left out.", "These are the figures of the magnetic order that is given, and can change much with that order."], "caution": "The crystal's structure or ground state is in some doubt; see the notes after the results.", "values": {"plasma_frequency_eV": 1.88, "rms_fermi_velocity_1e5_m_per_s": 3.22, "resistivity_times_mean_free_path_1e-16_ohm_m2": 54.5, "lowest_plasma_frequency_eV": 1.26, "highest_plasma_frequency_eV": 2.68, "resistivity_times_mean_free_path_along_best_axis_1e-16_ohm_m2": 39.1, "resistivity_times_mean_free_path_along_worst_axis_1e-16_ohm_m2": 69.4, "spin_polarisation_of_current_percent": -8}, "structure": {"cell": {"a": 10.757, "b": 11.11, "c": 11.842}, "sites": [["Sr", "8l", 0, 0.3089, 0.2484], ["Sr", "8m", 0.1893, 0, 0.1627], ["Sr", "8n", 0.2722, 0.3227, 0], ["Al", "4g", 0, 0.1688, 0], ["Al", "4i", 0, 0, 0.3902], ["Sn", "2b", 0, 0.5, 0.5], ["Sn", "2d", 0.5, 0, 0.5]], "relaxed_in": "r²SCAN", "starting_structure": "a calculated one from the Alexandria database"}, "ground_state": {"method": "r²SCAN", "program": "dft", "energy_above_hull_meV_per_atom": 82, "magnetic_order": "ferromagnetic", "kind_of_order_is_decided_in_this_method": false}, "notes_on_the_results": {"notes": ["The plasma frequency is 2.68 eV along b, 1.35 along c and 1.26 along a, with a root mean square of 1.88.", "The resistivity times λ is 39.1 × 10⁻¹⁶ Ω m² along b, 66.5 along c and 69.4 along a, with a harmonic mean of 54.5.", "The mean plasma frequency is 1.27 eV for the majority spin and 1.38 eV for the minority spin, which add in squares. In these sums the two spins have 0.39 and 0.13 states per eV and atom, with root-mean-square velocities of 2.51 and 4.76 × 10⁵ m/s. With one relaxation time, the current's spin polarisation is 8%, in favour of the minority spin.", "The remaining notes are on the crystal's structure and ground state.", "DFT often gives a metal weak moments that the real one lacks, so this one's may not be real."]}, "run_times": {"this_property": ["r²SCAN single point with band energies, 10 runs (18 atoms, 5×5×5 k-mesh, spin-polarised): from 47 s (bands at 25 k-points) to 5.2 min (bands at 320 k-points) on 16 vCPUs, summing to 21 min.", "BoltzTraP2, band interpolation and Boltzmann transport, 5 runs (18 atoms, 16 bands): from 3 s (145 irreducible k-points) to 9 s (1,000 irreducible k-points) on 4 vCPUs, summing to 25 s.", "Together these used 5.7 vCPU-hours."]}}